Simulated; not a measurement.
{"formula": "Sc2CoB6", "space_group": "Pbam", "property": "electric field gradients and quadrupole couplings", "method": {"name": "r²SCAN", "program": "dft", "known_error": "In our tests on 74 crystals, none a known magnet or with a U, 83 quadrupole couplings lay typically 10% from the measured ones, but small ones can be far off, and in four salts with nearly degenerate d orbitals Fe's Mössbauer splittings were mostly 1.6 to 3 times too large."}, "notes": ["The gradients are for atoms at rest. Vzz is the tensor's principal value of largest size. A coupling is the size of eQVzz/h, for the isotope's tabulated quadrupole moment Q (Stone, IAEA, INDC(NDS)-0833, 2021). A site's number counts its element's sites in the structure's order.", "The gradients are those of the magnetic state, whose order, uneven filling of the orbitals or slight distortion can give a site a gradient or an asymmetry that the structure's symmetry forbids. Where it makes a site's atoms differ, the largest is given. An NQR line leaves out the hyperfine field of that order, which would split it.", "The remaining notes are on the crystal's structure and ground state.", "r²SCAN can give a metal moments that are too large, or that the real one lacks, and can choose the wrong order."], "caution": "Some of these results are doubtful; see the notes after them.", "structure": {"cell": {"a": 8.802, "b": 11.101, "c": 3.346}, "sites": [["Sc", "4g", 0.0559, 0.1291, 0], ["Sc", "4g", 0.1777, 0.4151, 0], ["Co", "4g", 0.1414, 0.6808, 0], ["B", "4h", 0.0166, 0.2885, 0.5], ["B", "4h", 0.0534, 0.5655, 0.5], ["B", "4h", 0.1031, 0.9724, 0.5], ["B", "4h", 0.1333, 0.8175, 0.5], ["B", "4h", 0.205, 0.2375, 0.5], ["B", "4h", 0.2504, 0.0808, 0.5]], "relaxed_in": "r²SCAN", "starting_structure": "a calculated one from the Open Quantum Materials Database"}, "values": {"sites": {"Sc1": {"Vzz_1e21_V_per_m2": 0.57, "asymmetry": 0.5, "isotope": "45Sc", "quadrupole_coupling_size_MHz": 3.01, "highest_NQR_line_MHz": 0.628}, "Sc2": {"Vzz_1e21_V_per_m2": -0.96, "asymmetry": 0.43, "isotope": "45Sc", "quadrupole_coupling_size_MHz": 5.1, "highest_NQR_line_MHz": 1.07}, "Co": {"Vzz_1e21_V_per_m2": 3.52, "asymmetry": 0.25, "isotope": "59Co", "quadrupole_coupling_size_MHz": 35.7, "highest_NQR_line_MHz": 7.61}, "B1": {"Vzz_1e21_V_per_m2": 0.77, "asymmetry": 0.5, "Vzz_axis": "along c", "isotope": "11B", "quadrupole_coupling_size_MHz": 0.76, "highest_NQR_line_MHz": 0.395}, "B2": {"Vzz_1e21_V_per_m2": 1.15, "asymmetry": 0.36, "Vzz_axis": "along c", "isotope": "11B", "quadrupole_coupling_size_MHz": 1.13, "highest_NQR_line_MHz": 0.577}, "B3": {"Vzz_1e21_V_per_m2": -0.53, "asymmetry": 0.43, "Vzz_axis": "at 23° to its shortest bond (to B)", "isotope": "11B", "quadrupole_coupling_size_MHz": 0.52, "highest_NQR_line_MHz": 0.268}, "B4": {"Vzz_1e21_V_per_m2": 1.18, "asymmetry": 0.73, "Vzz_axis": "along c", "isotope": "11B", "quadrupole_coupling_size_MHz": 1.16, "highest_NQR_line_MHz": 0.628}, "B5": {"Vzz_1e21_V_per_m2": 0.97, "asymmetry": 0.9, "Vzz_axis": "along c", "isotope": "11B", "quadrupole_coupling_size_MHz": 0.947, "highest_NQR_line_MHz": 0.534}, "B6": {"Vzz_1e21_V_per_m2": 0.84, "asymmetry": 0.64, "Vzz_axis": "along c", "isotope": "11B", "quadrupole_coupling_size_MHz": 0.82, "highest_NQR_line_MHz": 0.437}}}, "ground_state": {"method": "r²SCAN", "program": "dft", "energy_above_hull_meV_per_atom": 0, "magnetic_order": "ferromagnetic"}, "notes_on_the_results": {"notes": ["By Löwdin's projections, B2's p orbital along the axis of Vzz holds 0.86 electrons, and the two across it 0.90 each on average; B4's p orbital along the axis of Vzz holds 0.86 electrons, and the two across it 0.90 each on average; B5's p orbital along the axis of Vzz holds 0.89 electrons, and the two across it 0.89 each on average. These counts move charge from anions to cations, so they compare only between sites with like neighbours, and to about 0.03 electron. In our tests an imbalance of under 0.2 electron followed the gradient poorly.", "At Sc1, Sc2 and Co, a coarser mesh of k-points may change the gradient by up to a quarter, or by 0.04 × 10²¹ V/m² where it is small.", "Where the asymmetry is near 1, Vzz's sign and axis say little."]}, "run_times": {"this_property": ["r²SCAN single point with electric field gradients, 2 runs (36 atoms, spin-polarised): 83 s (162 k-points) and 2.0 min (320 k-points) on 16 vCPUs (AMD EPYC).", "r²SCAN single point (36 atoms, 288 k-points, spin-polarised): 2.4 min on 16 vCPUs (AMD EPYC).", "Together these used 93 vCPU-minutes."]}}